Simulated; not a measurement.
{"formula": "Y8P3NS3", "space_group": "R-3m", "property": "orbital make-up of the electronic states", "method": {"name": "r²SCAN, with Löwdin's projections of the states", "program": "our DFT code", "known_error": "In our tests on 61 crystals, our DFT code and VASP agreed within 0.05 eV on a centre and 1 point on a share nine times in ten, but another choice of orbitals often changes a share by 10 to 60% of itself, and typically moves a centre by 0.1 eV, or by 0.3 for an early metal's d and 0.7 for a metal's p."}, "notes": ["Our DFT code projects the states on free atoms' orbitals, made orthogonal by Löwdin's method, and our own script averages over energy, so counts and shares are approximate.", "A shell's centre is the mean energy of the middle 80% of its filled states, over all its element's atoms, and its marks are the means around their 10% and 90% points. Its count includes its share of the bonds, so a formally empty shell has one too.", "What a shell has below the lowest energy that is counted, as in the 2s bands of N, O and F, is left out, so its count can be short.", "Energies are from the Fermi level, and states are counted down to −12 eV. A shell may have gaps between its marks, so its centre is a mean and needn't be a level. Weight in a distant band can pull a mark far out, and the centre too.", "Densities of states are of both spins, and are converged to about 5%, except beside narrow peaks and in dips. Those at the Fermi level are averaged over about 0.1 eV, so beside a steep edge they take in its tail.", "The rest of the states lies in shells that aren't named, such as most elements' outer s, or in no orbital, as between the atoms. Most metals' empty p shells aren't projected on, so their neighbours' counts and shares take in part of that weight.", "The d shell of Y is wide enough to take in part of the neighbours' states, so its weight in the filled states and at the Fermi level can be too high."], "values": {"filled_shells": {"Y 4d": {"electrons_per_atom": 1.9, "centre_eV": -3.04, "lower_mark_eV": -7.1, "upper_mark_eV": -0.3}, "P 3p": {"electrons_per_atom": 3.9, "centre_eV": -3.26, "lower_mark_eV": -4.4, "upper_mark_eV": -2.5}, "N 2p": {"electrons_per_atom": 4.2, "centre_eV": -3.65, "lower_mark_eV": -4.1, "upper_mark_eV": -3.2}, "S 3p": {"electrons_per_atom": 4.7, "centre_eV": -5.15, "lower_mark_eV": -5.9, "upper_mark_eV": -3.8}}, "states_at_the_fermi_level_per_eV_per_atom": 0.49, "mean_states_per_eV_per_atom_in_ranges_from_the_fermi_level": {"−1.5 to 0 eV": 0.27, "−0.3 to 0 eV": 0.43, "0 to 0.3 eV": 0.37, "0 to 1.5 eV": 0.4}, "shares_at_the_fermi_level_percent": {"Y 4d": 86, "P 3p": 4, "S 3p": 3, "N 2p": 1, "the rest": 7}, "states_at_the_fermi_level_per_eV_per_atom_of_its_element": {"Y 4d": 0.78, "P 3p": 0.096, "N 2p": 0.04, "S 3p": 0.079}}, "structure": {"cell": {"a": 7.814, "c": 19.07}, "sites": [["Y", "6c", 0, 0, 0.2475], ["Y", "18h", 0.1524, 0.8476, 0.0778], ["P", "9d", 0.5, 0, 0.5], ["N", "3a", 0, 0, 0], ["S", "9e", 0.5, 0, 0]], "relaxed_in": "r²SCAN", "starting_structure": "a calculated one from the Alexandria database"}, "ground_state": {"method": "r²SCAN", "program": "our DFT code", "energy_above_hull_meV_per_atom": 78, "magnetic_order": "none"}, "notes_on_the_results": {"notes": ["Within 1.5 eV of the Fermi level the density of states, per eV and atom and averaged over about 0.1 eV, is highest (0.64) at +1.10 eV. Unaveraged, it is under 0.002, as in a gap or a very light band, from about −2.02 to −1.42 eV."]}, "run_times": {"this_property": ["Our DFT code, r²SCAN single point with density of states (15 atoms, 6×6×6 k-mesh, 11×11×11 k-mesh for the density of states): 42 s on 16 vCPUs (Intel Xeon)."]}}